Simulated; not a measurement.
{"formula": "RbMg(CO3)F", "space_group": "P-62m", "property": "electric field gradients and quadrupole couplings", "method": {"name": "r²SCAN", "program": "dft", "known_error": "In our tests on 74 crystals, 83 quadrupole couplings of various elements lay typically 10% from the measured ones, and within 25% four times in five, though small ones can be far off."}, "notes": ["The gradients are for atoms at rest. Vzz is the tensor's principal value of largest size. A coupling is the size of eQVzz/h, for the isotope's tabulated quadrupole moment Q (Stone, IAEA, INDC(NDS)-0833, 2021). A site's number counts its element's sites in the structure's order.", "The remaining notes are on the crystal's structure and ground state.", "The gap in r²SCAN is typically 20 to 30% too narrow, by our tests."], "caution": "Some of these results are doubtful; see the notes after them.", "structure": {"cell": {"a": 9.017, "c": 3.934}, "sites": [["Rb", "3f", 0.3846, 0, 0], ["Mg", "3g", 0.7211, 0, 0.5], ["C", "1b", 0, 0, 0.5], ["C", "2d", "1/3", "2/3", 0.5], ["O", "3g", 0.1425, 0, 0.5], ["O", "6k", 0.2012, 0.6849, 0.5], ["F", "3f", 0.7233, 0, 0]], "relaxed_in": "r²SCAN", "starting_structure": "a measured one from the Crystallography Open Database"}, "values": {"sites": {"Rb": {"Vzz_1e21_V_per_m2": -2.74, "asymmetry": 0.02, "isotope": "87Rb", "quadrupole_coupling_size_MHz": 8.86, "highest_NQR_line_MHz": 4.43}, "Mg": {"Vzz_1e21_V_per_m2": -1.11, "asymmetry": 0.25, "Vzz_axis": "along c (towards a neighbouring F)", "isotope": "25Mg", "quadrupole_coupling_size_MHz": 5.34, "highest_NQR_line_MHz": 1.58}, "C1": {"Vzz_1e21_V_per_m2": 2.78, "asymmetry": 0.0}, "C2": {"Vzz_1e21_V_per_m2": 2.65, "asymmetry": 0.0}, "O1": {"Vzz_1e21_V_per_m2": 11.6, "asymmetry": 0.52, "isotope": "17O", "quadrupole_coupling_size_MHz": 7.2, "highest_NQR_line_MHz": 2.06}, "O2": {"Vzz_1e21_V_per_m2": 12.9, "asymmetry": 0.89, "isotope": "17O", "quadrupole_coupling_size_MHz": 7.99, "highest_NQR_line_MHz": 2.15}, "F": {"Vzz_1e21_V_per_m2": 5.17, "asymmetry": 0.08}}}, "ground_state": {"method": "r²SCAN", "program": "dft", "energy_above_hull_meV_per_atom": 0, "magnetic_order": "none"}, "notes_on_the_results": {"notes": ["Where the asymmetry is near 1, Vzz's sign and axis say little."]}, "run_times": {"this_property": ["r²SCAN single point with electric field gradients (21 atoms, 160 k-points): 23 s on 4 vCPUs (AMD EPYC)."]}}